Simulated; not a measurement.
{"formula": "BP", "space_group": "F-43m", "property": "the elastic constants, and the bulk, shear and Young's moduli", "method": {"name": "small strains, starting from the crystal as relaxed in rev-vdW-DF2", "program": "VASP 6.6.1", "run_in": "rev-vdW-DF2", "as_run": ["VASP strained the relaxed crystal, in rev-vdW-DF2."], "in_general": "The cell is strained slightly along each independent direction, its atoms are relaxed, and the elastic constants are read from the stresses, in the ground state's own method and magnetic order. The moduli are Hill's means for a dense polycrystal at 0 K. They say how a perfect crystal gives at first, and nothing of when it yields or breaks. Our DFT code, VASP or ABINIT gives the forces and stresses, and our own scripts fit the constants to them. Outside our DFT code they also relax the atoms, and they correct VASP's stress for its cutoff."}, "notes": ["VASP strained the relaxed crystal, in rev-vdW-DF2."], "values": {"bulk_modulus_in_GPa": 164, "shear_modulus_in_GPa": 162, "Young's_modulus_in_GPa": 365}, "structure": {"cell": {"a": 4.542}, "sites": [["B", "4a", 0, 0, 0], ["P", "4c", 0.25, 0.25, 0.25]], "relaxed_in": "rev-vdW-DF2", "starting_structure": "a measured one from the Crystallography Open Database"}, "notes_on_the_results": {"notes": ["Elastic constants in GPa (atoms relaxed under strains of about 1%): C₁₁ = 340, C₁₂ = 75.5, C₄₄ = 185.", "A polycrystal, by Hill's mean: bulk modulus 164 GPa, shear modulus 162 GPa, Young's modulus 365 GPa, Poisson's ratio 0.13."]}, "run_times": {"this_calculation": ["The learned potential PET-OMat, finite-difference Hessian to precondition DFT's relaxation, 2 runs (2 atoms): 10 s each on 4 vCPUs (AMD EPYC).", "VASP, rev-vdW-DF2 relaxation in a fixed cell for the elastic constants, 2 runs (2 atoms, 9×9×9 k-mesh, 2 steps): 16 s each on 16 vCPUs (AMD EPYC).", "Together these used 9.9 vCPU-minutes."]}}